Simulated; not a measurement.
{"material": "amorphous In₃₆Sn₃₄Si₃₀ oxide", "nominal_atomic_percent": {"In": 12.77, "O": 64.54, "Si": 10.64, "Sn": 12.06}, "how_its_cells_were_made": "The learned potential PET-MAD-S 1.6 cooled 6 melts of about 100 atoms (starting temperature 3700 to 4200 K) at 81 to 93 K/ps, with its pressure corrected to DFT's, to 45% of their starting temperature, and then to 300 K in a few ps. VASP, in r²SCAN+rVV10 without spin, then relaxed each glass's atoms and volume at 0 K. Springs kept the hot anions from pairing. So fast a quench leaves more disorder than a real glass has, and the composition may really crystallise or unmix.", "cell": "Number 1 of 6. One cell's values scatter about the glass's.", "atoms_in_the_cell": {"In": 12, "O": 64, "Si": 11, "Sn": 12}, "structure": {"method": "A learned potential's quench, last relaxed in r²SCAN+rVV10 by our DFT code.", "cubic_cell_side_angstrom": 10.704, "positions_angstrom": {"In": [[9.32, 1.35, 10.27], [5.0, 2.79, 6.71], [9.65, 5.62, 1.33], [6.39, 5.73, 1.66], [10.49, 7.88, 6.75], [8.53, 0.97, 3.39], [4.7, 0.52, 3.42], [0.99, 0.03, 4.75], [0.55, 7.68, 9.97], [6.37, 9.36, 0.53], [8.68, 1.91, 6.63], [9.17, 4.83, 4.69]], "O": [[3.18, 8.0, 2.55], [0.98, 0.6, 9.28], [8.36, 6.27, 2.92], [1.12, 3.48, 8.95], [2.95, 1.54, 10.46], [10.49, 1.52, 3.93], [0.07, 7.47, 1.46], [1.79, 7.89, 5.46], [10.32, 9.92, 0.49], [3.28, 4.1, 9.83], [3.55, 9.33, 7.28], [9.16, 7.5, 10.09], [4.16, 6.75, 8.04], [9.51, 0.65, 8.15], [8.1, 2.88, 4.55], [4.29, 7.06, 4.67], [0.03, 4.8, 10.51], [2.23, 9.19, 0.33], [5.5, 2.36, 4.71], [6.84, 2.1, 7.53], [2.03, 6.14, 10.34], [7.91, 4.75, 0.54], [8.91, 9.07, 2.57], [1.34, 0.85, 6.93], [4.62, 2.37, 1.76], [10.38, 6.57, 4.97], [5.72, 4.53, 7.73], [8.16, 5.76, 8.43], [0.54, 9.04, 8.38], [8.79, 3.19, 9.11], [3.01, 10.53, 4.48], [6.6, 0.66, 2.55], [6.56, 3.82, 2.7], [4.53, 9.95, 1.63], [8.15, 0.28, 5.33], [6.14, 2.63, 10.13], [4.29, 1.45, 8.11], [1.62, 5.2, 5.94], [2.07, 3.16, 4.2], [5.72, 5.41, 10.4], [4.46, 5.65, 2.34], [10.49, 9.89, 6.21], [9.65, 3.83, 6.55], [4.12, 4.56, 5.37], [0.24, 1.88, 0.86], [0.73, 9.8, 2.8], [2.09, 3.72, 1.17], [5.48, 9.76, 4.82], [6.71, 7.92, 9.44], [7.81, 8.01, 4.66], [6.69, 7.9, 2.02], [8.57, 2.03, 1.52], [6.74, 4.94, 5.09], [10.29, 4.36, 2.94], [2.08, 5.99, 3.56], [8.5, 8.19, 7.44], [4.99, 10.04, 9.76], [6.41, 10.08, 7.61], [4.37, 7.73, 0.15], [0.21, 6.35, 8.14], [2.36, 1.39, 2.17], [7.41, 0.32, 10.39], [5.98, 7.73, 6.63], [2.84, 3.03, 6.77]], "Si": [[3.57, 6.59, 3.23], [3.56, 8.73, 1.16], [0.27, 10.58, 7.8], [3.17, 2.42, 1.1], [2.58, 3.97, 5.49], [1.32, 6.43, 4.92], [6.59, 3.5, 4.28], [8.15, 7.4, 8.84], [10.4, 9.01, 1.87], [7.94, 7.85, 3.1], [1.68, 4.44, 10.31]], "Sn": [[3.72, 8.91, 5.4], [0.76, 2.78, 2.69], [2.35, 1.89, 8.4], [1.4, 0.28, 0.57], [6.63, 2.29, 1.32], [6.05, 0.87, 8.93], [5.29, 5.92, 6.3], [3.97, 5.97, 9.84], [5.08, 8.62, 8.32], [10.09, 4.58, 8.41], [7.05, 4.31, 9.36], [7.17, 9.34, 5.95]]}}, "density": {"method": "The volume that VASP's r²SCAN+rVV10 gave after the learned potential's quench.", "known_error": "It was 4% from the measured density (root mean square) in 45 oxide glasses and dense films.", "g_per_cm3": 5.6}, "thermal_conductivity": {"method": "Calculated by the harmonic theory of Allen and Feldman, in r²SCAN+rVV10 without spin, by our plane-wave PAW DFT code. That relaxed the cell's atoms again at its volume, to 0.003 eV/Å, and found its force constants by perturbation theory, at 500 eV and Γ. They were interpolated to 4×4×4 wavevectors, with the long-ranged forces of the Born charges. A mode's diffusivity sums its couplings to the others by the heat flux, and we gave that sum's delta function a Gaussian's standard deviation of 1.2 meV, which is four spacings of the lower half of the modes. The modes have Bose–Einstein statistics, and the structure is frozen at every temperature. Anharmonicity, the long free paths of sound waves, any electrons' heat and a film's interfaces are left out.", "known_error": "It usually reads low, and it failed its check on films. For about 55 bulk oxide glasses at room temperature, it gave a median 0.8 of the measured value, and 0.65 to 1.1 for eight in ten. About a quarter of those were measured as diffusivities, which we multiplied by our own heat capacities. For 19 oxide and nitride films the median was 0.8 too, but that range was 0.5 to 1.6, and it predicted the changes between one laboratory's films no better than assuming none. In–Zn and In–Ga–Zn oxides read 0.45 to 0.75, and no oxide of Hf or Zr could be checked. Other temperatures are nearly unchecked, and the cold values can be much lower still, as Si₃N₄'s was at 100 K.", "at_300_k_w_per_m_k": 0.71, "along_x_y_and_z_at_300_k_w_per_m_k": [0.695, 0.711, 0.725], "by_temperature_w_per_m_k": {"100 K": 0.408, "150 K": 0.53, "200 K": 0.612, "250 K": 0.669, "300 K": 0.71, "400 K": 0.762, "500 K": 0.792, "600 K": 0.81}}, "dielectric_response": {"method": "Perturbation theory in r²SCAN+rVV10 by our DFT code, on a shifted 2×2×2 mesh, with the ions' part from the harmonic modes at Γ. One soft mode can dominate that part in a cell.", "known_error": "These weren't themselves checked against measurements. In 356 oxide cells both constants were a median 2% above those of a method in VASP, whose static constant erred by about 25% against measured oxides. That one was 1.6 to 1.8 times too high for five of nine films with much La or Zr, and only 0.4 to 0.6 of the four highest measured constants, those of Nb₂O₅, SrTa₂O₆, LaLuO₃ and a bismuth borate.", "electronic_dielectric_constant": 3.69, "static_dielectric_constant": 13.6, "mean_born_charges_e": {"In": 3.38, "O": -1.96, "Si": 3.34, "Sn": 4.04}}, "run_times": ["r²SCAN+rVV10 relaxation, perturbation theory with a field and Allen–Feldman sums in our DFT code (99 atoms): 620 s on 16 vCPUs (AMD EPYC)."]}